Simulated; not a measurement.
{"formula": "CsNp2Se6", "space_group": "C2/m", "property": "Mössbauer parameters", "of": {"nucleus": "237Np"}, "method": {"name": "r²SCAN+rVV10", "program": "dft", "known_error": "In our tests its isomer shifts missed 6 measured ones by 6 mm/s on average, of a range of 92."}, "notes": ["The parameters are for atoms at rest. They are calculated with harder PAW data than usual. Velocities are for the γ ray of 59.54 keV. The coupling is eQVzz, for the ground level's tabulated quadrupole moment Q of +3886 mb (Stone, IAEA, INDC(NDS)-0833, 2021).", "The isomer shift is against NpAl₂, from the density at the nucleus by a straight line that is fitted to the measured shifts of 6 sites. So few sites, of which only one is in a metal, make the known error itself unsure. The one of Np(VI) was missed by 16 mm/s when it was left out of the fit. We haven't compared this nucleus's calculated couplings with measured ones.", "Spin–orbit coupling is left out, which can move the gradients at and beside Np. In our tests it moved some heavy elements' by next to nothing, and Bi's in Bi₂Se₃ by over half.", "The gradients are those of the magnetic state, whose order, uneven filling of the orbitals or slight distortion can give a site a gradient or an asymmetry that the structure's symmetry forbids.", "The remaining notes are on the crystal's structure and ground state.", "A partly filled 5f shell has several states in r²SCAN, and a calculation can end in one that is up to 0.1 eV per atom above the lowest, with another gap and another ranking of the magnetic orders. An order of the 5f electrons can distort a crystal far more here than it really does: in our tests it strained a cubic one by 3.5%.", "The ground state's moments on neptunium are the spins alone, without the orbital moments that spin–orbit coupling brings. The real moments on neptunium, and their order, may be quite different, or they may vanish.", "r²SCAN puts the filled 5f levels of neptunium too high and the empty ones too low, which can close a gap, and then makes its magnetic order unreliable.", "r²SCAN+rVV10 can give a metal moments that are too large, or that the real one lacks, and can choose the wrong order."], "caution": "The crystal's structure or ground state is in some doubt; see the notes after the results.", "values": {"sites": {"Np": {"isomer_shift_mm_per_s": 15, "quadrupole_coupling_mm_per_s": null}}}, "structure": {"cell": {"a": 23.76, "b": 4.179, "c": 5.623, "beta": 94.39}, "sites": [["Cs", "2a", 0, 0, 0], ["Np", "4i", 0.1894, 0, 0.2323], ["Se", "4i", 0.2255, 0, 0.739], ["Se", "4i", 0.3777, 0, 0.0288], ["Se", "4i", 0.3937, 0, 0.6144]], "relaxed_in": "r²SCAN+rVV10", "starting_structure": "a calculated one from the Materials Project"}, "ground_state": {"method": "r²SCAN+rVV10", "program": "dft", "energy_above_hull_meV_per_atom": 16, "magnetic_order": "ferromagnetic", "kind_of_order_is_decided_in_this_method": false}, "notes_on_the_results": {"notes": ["At Np the calculation gives a quadrupole coupling eQVzz of +22.20 mm/s, from Vzz = +11.3 at 47° to its shortest bond (to Se) and η = 0.02, with Vzz in 10²¹ V/m².", "No quadrupole coupling is given as a value, since the f shell may be partly filled, and this calculation can't be relied on for which of its orbitals are filled.", "No hyperfine field is given, since at Np it usually comes mostly from the 5f electrons' orbital moment, which needs spin–orbit coupling.", "The remaining notes are on the crystal's structure and ground state.", "The crystal's relaxation began in space group Immm with 9 atoms in the primitive cell, and didn't keep that symmetry.", "The crystal lies 16 meV per atom above another structure of this formula, one built by analogy with a form of KNp₂Se₆, in space group Immm.", "The magnetic order is undecided, since an order that lay near or below parallel spins in rougher runs has no final run on this structure."]}, "run_times": {"this_property": ["r²SCAN+rVV10 single point with electric field gradients (18 atoms, 360 k-points, spin-polarised, 800 eV cutoff): 18 min on 32 vCPUs (Intel Xeon).", "r²SCAN+rVV10 single point with electric field gradients (18 atoms, 150 k-points, spin-polarised, 800 eV cutoff): 18 min on 16 vCPUs (Intel Xeon).", "Together these used 15 vCPU-hours."]}}